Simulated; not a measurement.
{"material": "Cr₃Si on CdSe(000-1)", "family": "semiconductors under one contact", "design": {"semiconductor": "CdSe", "face": "(000-1)", "contact": "Cr3Si"}, "name": "Cr₃Si on CdSe(000-1)", "semiconductor": "CdSe", "semiconductor_face": "(000-1)", "contact": "Cr3Si", "contact_structure": "A15", "contact_space_group": "Pm-3n", "spin": "none, so any magnetic order is left out", "terminating_element": null, "segregated_element": null, "method": "Periodic cells of alternating semiconductor and contact, each with two interfaces and its own orientation of the contact, which takes the strain. The learned potential PET-MAD chose each cell's endings and arrangement. Our DFT code then relaxed all but the semiconductor's middle in r²SCAN (PAW, 480 eV). A barrier joins r²SCAN's Fermi level to the bulk's HSE06 band edges through the electrostatic potential in that middle, with spin–orbit coupling in the valence edge. It is the named face's, and the interface energy is the mean of that face's and the opposite one's. The interface energy is against the bulk semiconductor and the strained contact, whose strain energy is the learned potential's, at the chemical potentials given, which are in the middle of any range that is left free, and against the pure element for any added atoms. That with no reservoir has each cell at the potentials that favour it least, of those that the two crystals allow. A relaxation has settled once its forces are under 0.12 eV/Å and the next step promises under 0.03 eV, or once they are under 0.35 eV/Å and two steps have gained under 0.03 eV.", "check_against_measurements": {"summary": "The calculated electron barriers were compared with 84 published values, for cleanly laid metals and a few silicides on 16 semiconductors, and their difference between two semiconductors under one contact was 0.42 eV off (root mean square), or 0.38 eV without two partly finished cases. Diamond, SiC, GaN and ZnO were then set aside, as their barriers had been 0.6 to 1.2 eV off in separate checks of changing the contact, and on the other eleven it was 0.30 eV off, against 0.58 eV for predicting none, with barriers that were 0.16 eV too low on average, and nearly 0.4 eV on ZnS, ZnTe and CdTe. The difference between two contacts on one III–V crystal was worse than predicting none, and so was that between two nitrides or other such compounds on Si or Ge. On Ge, counting a later comparison, six of the seven contacts that were calculated under 0.35 eV measure 0.49 to 0.60. The ordered alloys, InAs, GaSb, AlSb, AlP, BP, BAs, BeTe, CdSe, the polar faces of CdS, compound contacts on any of these but Si and Ge, hole barriers, interface energies and the effect of changing the face are unchecked.", "properties": {"electron barrier": {"bar": "missed, with an error in a change of 0.42 eV, against a bar of 0.40 and 1.50 for predicting no change, once two partly finished cases are counted", "least_change_taken_as_resolved": "0.45 eV"}}, "failed": {"a barrier's change between two contacts on one III–V crystal": "an error in a change of 0.22 eV, against a bar of 0.40 and 0.17 for predicting no change", "a barrier's change between two nitrides or other such compounds on Si or Ge": "an error in a change of 0.36 eV, against a bar of 0.40 and 0.26 for predicting no change"}}, "notes": ["on this polar face the barrier is rough, as the potential's slope in the semiconductor's middle is followed in a straight line to the face", "every interface is clean and at 0 K; the search lets the outer 3 to 4 Å of each crystal mix, which for a reactive metal can take up most or all of the contact, as that may be only 11 Å thick", "the search is short and can miss the lowest arrangement, and the barriers have no image lowering or band bending", "the k-mesh is shifted to leave out the zone's centre, so states at a band's very edge aren't sampled; a negative barrier means that the Fermi level lies in the band, and its size is rough", "VASP supplied the band edges' small steps from the k-mesh to the true extrema, and the spin–orbit shift", "the search could add or remove outer atoms, so the element that meets the contact needn't be the one that usually ends this face"], "caution": "Some of these results are doubtful; see the notes after them.", "electron_barrier_eV": 0.04, "hole_barrier_eV": 1.37, "hse06_band_gap_eV": 1.41, "interface_energy_J_per_m2": 1.67, "interface_energy_with_no_reservoir_J_per_m2": 2.24, "values_are": "means over the cells", "cells_without_a_result": 0, "barrier_standard_error_eV": 0.15, "barrier_standard_error_is": "from these cells' scatter", "chemical_potentials_against_the_elements_eV": {"Cd": -0.76, "Se": -0.76, "Cr": -0.23, "Si": -0.7}, "cells": [{"contact_face": "(110)", "contact_strains_percent": [6.1, -4.9], "area_angstrom2": 114.5, "formula": "Cd48Cr109Se57Si32", "electron_barrier_eV": 0.19, "hole_barrier_eV": 1.22, "interface_energy_J_per_m2": 1.57, "rough_electron_barrier_at_the_opposite_face_eV": -0.38, "depth_of_the_deepest_atom_whose_bonding_differs_from_the_bulks_angstrom": 3.9, "k_mesh": [4, 2, 1], "largest_force_eV_per_angstrom": 0.238, "relaxation_settled": true, "thickest_mixed_layer_angstrom": 0.0, "contact_atoms": 141, "contact_atoms_over_3.6_angstrom_from_the_semiconductors": 102, "structure_from_the_learned_potential": {"lattice_angstrom": [[6.519, 3.764, 0.0], [-10.865, 11.292, 0.0], [4.061, -4.241, 40.224]], "species": ["Cr", "Cr", "Cr", "Cr", "Cr", "Cr", "Cr", "Cr", "Si", "Si", "Si", "Si", "Si", "Si", "Si", "Si", "Cr", "Cr", "Cr", "Cr", "Cr", "Cr", "Cr", "Cr", "Cr", "Cr", "Cr", "Cr", "Cr", "Cr", "Cr", "Cr", "Cr", "Cr", "Cr", "Cr", "Cr", "Se", "Se", "Se", "Se", "Se", "Se", "Se", "Se", "Cd", "Cd", "Cd", "Cd", "Cd", "Cd", "Cd", "Se", "Se", "Se", "Se", "Se", "Se", "Se", "Cd", "Cd", "Cd", "Cd", "Cd", "Cd", "Cd", "Se", "Se", "Se", "Se", "Se", "Se", "Se", "Cd", "Cd", "Cd", "Cd", "Cd", "Cd", "Cd", "Se", "Se", "Se", "Se", "Se", "Se", "Se", "Cd", "Cd", "Cd", "Cd", "Cd", "Cd", "Cd", "Se", "Se", "Se", "Se", "Se", "Se", "Se", "Cd", "Cd", "Cd", "Cd", "Cd", "Cd", "Cd", "Se", "Se", "Se", "Se", "Se", "Se", "Se", "Cd", "Cd", "Cd", "Cd", "Cd", "Cd", "Cd", "Se", "Se", "Se", "Se", "Se", "Se", "Se", "Cd", "Cd", "Cd", "Cd", "Cd", "Se", "Se", "Se", "Se", "Se", "Se", "Cd", "Se", "Cr", "Cr", "Cr", "Cr", "Cr", "Cr", "Cr", "Cr", "Cr", "Cr", "Cr", "Cr", "Cr", "Cr", "Cr", "Cr", "Si", "Si", "Si", "Si", "Si", "Si", "Si", "Si", "Cr", "Cr", "Cr", "Cr", "Cr", "Cr", "Cr", "Cr", "Cr", "Cr", "Cr", "Cr", "Cr", "Cr", "Cr", "Cr", "Cr", "Cr", "Cr", "Cr", "Cr", "Cr", "Cr", "Cr", "Si", "Si", "Si", "Si", "Si", "Si", "Si", "Si", "Cr", "Cr", "Cr", "Cr", "Cr", "Cr", "Cr", "Cr", "Cr", "Cr", "Cr", "Cr", "Cr", "Cr", "Cr", "Cr", "Cr", "Cr", "Cr", "Cr", "Cr", "Cr", "Cr", "Cr", "Si", "Si", "Si", "Si", "Si", "Si", "Si", "Si", "Cr", "Cr", "Cr", "Cr", "Cr", "Cr", "Cr", "Cr", "Cr", "Cr", "Cr", "Cr", "Cr", "Cr", "Cr", "Cr"], "cartesian_positions_angstrom": [[1.284, 7.776, -15.829], [-10.134, 11.07, -15.823], [-1.454, 7.293, -15.828], [-3.052, 9.65, -15.831], [-0.911, 2.118, -15.815], [2.871, 5.358, -15.766], [-5.806, 9.11, -15.77], [-7.377, 11.592, -15.76], [-8.236, 9.447, -15.052], [0.432, 5.672, -15.046], [-4.935, 11.256, -15.038], [-2.807, 3.759, -15.027], [-3.882, 7.541, -15.029], [-0.616, 9.406, -14.989], [1.539, 1.898, -14.934], [4.797, 3.759, -14.933], [-2.477, 11.098, -14.196], [-6.82, 12.904, -14.21], [2.295, 4.032, -14.212], [-4.693, 5.443, -14.186], [-6.331, 7.734, -14.201], [-4.15, 13.377, -14.17], [-0.394, 3.588, -14.168], [-2.022, 5.886, -14.165], [-0.103, 7.522, -13.533], [-0.093, 0.952, -13.495], [-8.719, 11.296, -13.494], [4.211, 5.664, -13.496], [-4.411, 9.416, -13.489], [-2.254, 8.463, -13.488], [2.073, 6.636, -13.482], [-6.572, 10.311, -13.478], [0.108, 5.087, -12.745], [-4.624, 11.904, -12.732], [-1.936, 12.606, -12.736], [-4.056, 6.945, -12.671], [-2.584, 4.412, -12.659], [2.413, 4.732, -11.897], [-6.056, 8.382, -11.898], [-6.927, 12.155, -11.862], [-2.799, 10.388, -11.831], [1.57, 8.469, -11.838], [-3.779, 14.163, -11.807], [-0.731, 2.842, -11.813], [-1.689, 6.679, -11.729], [-4.33, 7.443, -9.683], [-2.244, 3.799, -9.554], [2.215, 3.866, -9.24], [-6.581, 11.281, -9.241], [0.017, 7.538, -9.075], [0.008, -0.044, -9.168], [-2.11, 11.247, -9.128], [2.144, 1.328, -8.461], [-6.453, 8.77, -8.452], [-4.349, 12.475, -8.437], [-4.308, 5.053, -8.431], [-2.249, 8.715, -8.451], [4.402, 5.086, -8.456], [-0.044, 4.989, -8.468], [2.173, 1.255, -5.757], [-6.519, 8.782, -5.757], [-4.346, 12.546, -5.757], [-4.346, 5.018, -5.757], [-2.173, 8.782, -5.757], [4.346, 5.018, -5.757], [0.0, 5.018, -5.757], [-6.519, 11.292, -4.877], [-4.346, 7.528, -4.877], [-2.173, 11.292, -4.877], [-2.173, 3.764, -4.877], [0.0, 7.528, -4.877], [0.0, 0.0, -4.877], [2.173, 3.764, -4.877], [-6.519, 11.292, -2.212], [-4.346, 7.528, -2.212], [-2.173, 11.292, -2.212], [-2.173, 3.764, -2.212], [0.0, 7.528, -2.212], [0.0, 0.0, -2.212], [2.173, 3.764, -2.212], [2.173, 1.255, -1.332], [-6.519, 8.782, -1.332], [-4.346, 12.546, -1.332], [-4.346, 5.018, -1.332], [-2.173, 8.782, -1.332], [4.346, 5.018, -1.332], [0.0, 5.018, -1.332], [2.173, 1.255, 1.332], [-6.519, 8.782, 1.332], [-4.346, 12.546, 1.332], [-4.346, 5.018, 1.332], [-2.173, 8.782, 1.332], [4.346, 5.018, 1.332], [0.0, 5.018, 1.332], [-6.519, 11.292, 2.212], [-4.346, 7.528, 2.212], [-2.173, 11.292, 2.212], [-2.173, 3.764, 2.212], [0.0, 7.528, 2.212], [0.0, 0.0, 2.212], [2.173, 3.764, 2.212], [-6.519, 11.292, 4.877], [-4.346, 7.528, 4.877], [-2.173, 11.292, 4.877], [-2.173, 3.764, 4.877], [0.0, 7.528, 4.877], [0.0, 0.0, 4.877], [2.173, 3.764, 4.877], [2.173, 1.255, 5.757], [-6.519, 8.782, 5.757], [-4.346, 12.546, 5.757], [-4.346, 5.018, 5.757], [-2.173, 8.782, 5.757], [4.346, 5.018, 5.757], [0.0, 5.018, 5.757], [2.282, 1.007, 8.375], [-6.299, 8.769, 8.369], [-4.482, 12.47, 8.435], [-4.349, 5.168, 8.41], [-2.196, 8.731, 8.469], [4.342, 5.051, 8.38], [0.012, 5.069, 8.39], [2.194, 3.628, 9.106], [-4.276, 7.527, 9.476], [-6.514, 11.156, 9.468], [-2.167, 3.833, 9.278], [-2.13, 11.384, 9.241], [6.437, 3.769, 9.316], [0.06, 7.519, 9.422], [2.522, 2.935, 11.546], [-8.007, 8.512, 11.582], [-1.846, 4.816, 11.667], [5.69, 4.175, 11.796], [-0.045, 7.15, 12.061], [-5.299, 8.725, 12.594], [-6.386, 12.702, 12.606], [-4.311, 5.273, 12.633], [3.396, 5.403, 12.628], [0.128, 3.187, 12.696], [-9.326, 10.838, 12.718], [-4.055, 11.064, 12.726], [-1.263, 9.56, 12.922], [-0.418, 5.259, 14.15], [-4.693, 13.681, 14.16], [3.984, 3.356, 14.168], [-7.026, 7.896, 14.187], [1.848, 4.245, 14.193], [-2.524, 6.086, 14.199], [-4.703, 7.037, 14.21], [-2.49, 12.694, 14.217], [-0.651, 7.741, 14.774], [-2.374, 10.103, 14.931], [2.045, 8.258, 14.927], [-6.658, 12.046, 14.933], [-4.975, 9.552, 14.952], [3.724, 5.868, 14.964], [-0.1, 2.614, 15.0], [-9.278, 11.499, 15.005], [-4.207, 11.758, 15.638], [2.347, 2.364, 15.646], [1.267, 6.113, 15.644], [5.632, 4.229, 15.659], [-2.007, 4.235, 15.658], [-7.386, 9.87, 15.676], [-3.066, 7.959, 15.675], [0.166, 9.854, 15.712], [-6.092, 13.37, 16.45], [-1.165, 6.39, 16.452], [0.43, 3.962, 16.453], [-5.521, 8.257, 16.464], [-3.92, 5.819, 16.465], [-1.761, 11.475, 16.469], [-3.33, 13.903, 16.474], [3.187, 4.508, 16.471], [0.704, 7.976, 17.257], [-3.64, 9.869, 17.273], [-7.975, 11.759, 17.276], [-1.459, 2.347, 17.274], [-1.474, 8.927, 17.279], [2.89, 7.049, 17.276], [-5.801, 10.818, 17.285], [0.722, 1.408, 17.288], [-3.919, 12.426, 18.077], [-6.092, 6.774, 18.103], [2.603, 3.016, 18.082], [-1.738, 4.91, 18.064], [-7.696, 9.19, 18.083], [-3.354, 7.313, 18.087], [5.352, 3.555, 18.081], [1.006, 5.443, 18.09], [-2.005, 10.818, 18.865], [-4.171, 5.168, 18.862], [-6.343, 12.704, 18.859], [0.173, 3.295, 18.859], [-5.268, 8.927, 18.867], [-0.926, 7.044, 18.863], [-9.606, 10.805, 18.868], [3.433, 5.161, 18.864], [-4.441, 11.062, 19.664], [-0.092, 9.186, 19.644], [2.085, 1.659, 19.652], [-2.264, 3.533, 19.662], [-2.828, 8.681, 19.663], [1.513, 6.79, 19.636], [-7.171, 10.563, 19.66], [-0.65, 1.152, 19.655], [-4.715, 7.054, 20.454], [-0.372, 5.164, 20.445], [-2.547, 12.688, 20.454], [3.974, 3.282, 20.447], [-2.546, 6.109, 20.465], [1.801, 4.225, 20.464], [-6.893, 7.989, 20.473], [-4.721, 13.629, 20.464], [-4.998, 9.624, 21.252], [-0.656, 7.727, 21.267], [-9.349, 11.488, 21.265], [3.697, 5.861, 21.242], [-2.265, 10.122, 21.254], [2.088, 8.261, 21.268], [-6.613, 12.002, 21.25], [-0.09, 2.596, 21.247], [-3.086, 8.004, 22.057], [1.265, 6.115, 22.029], [-7.432, 9.869, 22.042], [5.603, 4.232, 22.031], [0.168, 9.877, 22.039], [-1.997, 4.222, 22.049], [-4.18, 11.746, 22.056], [2.343, 2.338, 22.038], [-5.521, 8.234, 22.872], [-1.174, 6.369, 22.811], [-3.353, 13.893, 22.812], [3.169, 4.468, 22.842], [-3.905, 5.852, 22.804], [0.436, 3.989, 22.83], [-1.746, 11.514, 22.873], [-6.08, 13.393, 22.827], [0.724, 7.995, 23.627], [-1.455, 2.329, 23.625], [-3.632, 9.876, 23.656], [-7.987, 11.75, 23.629], [2.881, 7.039, 23.644], [0.708, 1.406, 23.647], [-1.438, 8.95, 23.665], [-5.828, 10.798, 23.66]]}, "structure_relaxed_in_r2scan": {"lattice_angstrom": [[6.519, 3.764, 0.0], [-10.865, 11.292, 0.0], [4.048, -4.24, 40.244]], "species": ["Cr", "Cr", "Cr", "Cr", "Cr", "Cr", "Cr", "Cr", "Si", "Si", "Si", "Si", "Si", "Si", "Si", "Si", "Cr", "Cr", "Cr", "Cr", "Cr", "Cr", "Cr", "Cr", "Cr", "Cr", "Cr", "Cr", "Cr", "Cr", "Cr", "Cr", "Cr", "Cr", "Cr", "Cr", "Cr", "Se", "Se", "Se", "Se", "Se", "Se", "Se", "Se", "Cd", "Cd", "Cd", "Cd", "Cd", "Cd", "Cd", "Se", "Se", "Se", "Se", "Se", "Se", "Se", "Cd", "Cd", "Cd", "Cd", "Cd", "Cd", "Cd", "Se", "Se", "Se", "Se", "Se", "Se", "Se", "Cd", "Cd", "Cd", "Cd", "Cd", "Cd", "Cd", "Se", "Se", "Se", "Se", "Se", "Se", "Se", "Cd", "Cd", "Cd", "Cd", "Cd", "Cd", "Cd", "Se", "Se", "Se", "Se", "Se", "Se", "Se", "Cd", "Cd", "Cd", "Cd", "Cd", "Cd", "Cd", "Se", "Se", "Se", "Se", "Se", "Se", "Se", "Cd", "Cd", "Cd", "Cd", "Cd", "Cd", "Cd", "Se", "Se", "Se", "Se", "Se", "Se", "Se", "Cd", "Cd", "Cd", "Cd", "Cd", "Se", "Se", "Se", "Se", "Se", "Se", "Cd", "Se", "Cr", "Cr", "Cr", "Cr", "Cr", "Cr", "Cr", "Cr", "Cr", "Cr", "Cr", "Cr", "Cr", "Cr", "Cr", "Cr", "Si", "Si", "Si", "Si", "Si", "Si", "Si", "Si", "Cr", "Cr", "Cr", "Cr", "Cr", "Cr", "Cr", "Cr", "Cr", "Cr", "Cr", "Cr", "Cr", "Cr", "Cr", "Cr", "Cr", "Cr", "Cr", "Cr", "Cr", "Cr", "Cr", "Cr", "Si", "Si", "Si", "Si", "Si", "Si", "Si", "Si", "Cr", "Cr", "Cr", "Cr", "Cr", "Cr", "Cr", "Cr", "Cr", "Cr", "Cr", "Cr", "Cr", "Cr", "Cr", "Cr", "Cr", "Cr", "Cr", "Cr", "Cr", "Cr", "Cr", "Cr", "Si", "Si", "Si", "Si", "Si", "Si", "Si", "Si", "Cr", "Cr", "Cr", "Cr", "Cr", "Cr", "Cr", "Cr", "Cr", "Cr", "Cr", "Cr", "Cr", "Cr", "Cr", "Cr"], "cartesian_positions_angstrom": [[1.297, 7.772, -15.804], [-10.14, 11.036, -15.809], [-1.459, 7.259, -15.788], [-3.061, 9.635, -15.812], [-0.901, 2.109, -15.815], [2.865, 5.338, -15.742], [-5.812, 9.078, -15.75], [-7.388, 11.585, -15.763], [-8.246, 9.411, -15.056], [0.429, 5.634, -15.046], [-4.956, 11.255, -15.046], [-2.795, 3.75, -14.993], [-3.91, 7.484, -15.014], [-0.602, 9.387, -14.969], [1.547, 1.866, -14.944], [4.771, 3.732, -14.982], [-2.486, 11.084, -14.185], [-6.846, 12.931, -14.169], [2.314, 3.969, -14.185], [-4.662, 5.413, -14.138], [-6.375, 7.716, -14.165], [-4.194, 13.361, -14.176], [-0.352, 3.566, -14.152], [-2.024, 5.859, -14.108], [-0.046, 7.482, -13.511], [-0.185, 0.99, -13.514], [-8.675, 11.26, -13.485], [4.275, 5.611, -13.482], [-4.402, 9.388, -13.512], [-2.31, 8.478, -13.483], [2.044, 6.596, -13.482], [-6.599, 10.32, -13.506], [0.167, 5.054, -12.739], [-4.661, 11.852, -12.75], [-1.975, 12.603, -12.739], [-4.066, 7.078, -12.597], [-2.572, 4.249, -12.603], [2.478, 4.699, -11.898], [-6.101, 8.437, -11.912], [-6.949, 12.125, -11.839], [-2.826, 10.395, -11.797], [1.606, 8.448, -11.83], [-3.818, 14.202, -11.841], [-0.627, 2.816, -11.786], [-1.712, 6.653, -11.751], [-4.252, 7.432, -9.745], [-2.322, 3.838, -9.685], [2.19, 3.874, -9.208], [-6.572, 11.276, -9.194], [0.043, 7.542, -8.972], [-0.046, 0.016, -9.233], [-2.108, 11.288, -9.102], [2.133, 1.324, -8.44], [-6.414, 8.762, -8.434], [-4.349, 12.529, -8.421], [-4.305, 5.083, -8.374], [-2.222, 8.745, -8.424], [4.369, 5.136, -8.441], [-0.084, 4.984, -8.457], [2.173, 1.255, -5.757], [-6.519, 8.782, -5.757], [-4.346, 12.546, -5.757], [-4.346, 5.018, -5.757], [-2.173, 8.782, -5.757], [4.346, 5.018, -5.757], [0.0, 5.018, -5.757], [-6.519, 11.292, -4.877], [-4.346, 7.528, -4.877], [-2.173, 11.292, -4.877], [-2.173, 3.764, -4.877], [0.0, 7.528, -4.877], [0.0, 0.0, -4.877], [2.173, 3.764, -4.877], [-6.519, 11.292, -2.212], [-4.346, 7.528, -2.212], [-2.173, 11.292, -2.212], [-2.173, 3.764, -2.212], [0.0, 7.528, -2.212], [0.0, 0.0, -2.212], [2.173, 3.764, -2.212], [2.173, 1.255, -1.332], [-6.519, 8.782, -1.332], [-4.346, 12.546, -1.332], [-4.346, 5.018, -1.332], [-2.173, 8.782, -1.332], [4.346, 5.018, -1.332], [0.0, 5.018, -1.332], [2.173, 1.255, 1.332], [-6.519, 8.782, 1.332], [-4.346, 12.546, 1.332], [-4.346, 5.018, 1.332], [-2.173, 8.782, 1.332], [4.346, 5.018, 1.332], [0.0, 5.018, 1.332], [-6.519, 11.292, 2.212], [-4.346, 7.528, 2.212], [-2.173, 11.292, 2.212], [-2.173, 3.764, 2.212], [0.0, 7.528, 2.212], [0.0, 0.0, 2.212], [2.173, 3.764, 2.212], [-6.519, 11.292, 4.877], [-4.346, 7.528, 4.877], [-2.173, 11.292, 4.877], [-2.173, 3.764, 4.877], [0.0, 7.528, 4.877], [0.0, 0.0, 4.877], [2.173, 3.764, 4.877], [2.173, 1.255, 5.757], [-6.519, 8.782, 5.757], [-4.346, 12.546, 5.757], [-4.346, 5.018, 5.757], [-2.173, 8.782, 5.757], [4.346, 5.018, 5.757], [0.0, 5.018, 5.757], [2.298, 1.042, 8.392], [-6.31, 8.801, 8.392], [-4.445, 12.472, 8.448], [-4.354, 5.187, 8.421], [-2.154, 8.76, 8.493], [4.364, 5.068, 8.394], [0.036, 5.111, 8.4], [2.204, 3.659, 9.094], [-4.26, 7.557, 9.444], [-6.497, 11.198, 9.471], [-2.153, 3.857, 9.234], [-2.104, 11.394, 9.259], [6.461, 3.771, 9.282], [0.092, 7.544, 9.46], [2.48, 3.014, 11.564], [-8.064, 8.547, 11.662], [-1.755, 4.891, 11.591], [5.666, 4.073, 11.789], [0.061, 7.181, 12.155], [-5.328, 8.81, 12.542], [-6.381, 12.785, 12.668], [-4.225, 5.354, 12.649], [3.446, 5.471, 12.632], [0.104, 3.217, 12.772], [-9.28, 11.031, 12.722], [-4.006, 11.102, 12.712], [-1.218, 9.562, 12.956], [-0.548, 5.315, 14.122], [-4.522, 13.617, 14.149], [3.813, 3.424, 14.164], [-6.874, 7.858, 14.208], [1.959, 4.172, 14.18], [-2.403, 5.999, 14.179], [-4.93, 7.095, 14.182], [-2.64, 12.854, 14.217], [-0.643, 7.795, 14.847], [-2.368, 10.07, 14.962], [1.983, 8.231, 14.927], [-6.653, 12.022, 14.971], [-4.964, 9.582, 14.921], [3.719, 5.857, 15.007], [-0.112, 2.583, 15.056], [-9.29, 11.522, 15.044], [-4.209, 11.717, 15.692], [2.337, 2.331, 15.729], [1.252, 6.098, 15.648], [5.614, 4.194, 15.642], [-2.025, 4.189, 15.708], [-7.386, 9.854, 15.673], [-3.108, 7.925, 15.627], [0.159, 9.833, 15.81], [-6.084, 13.354, 16.44], [-1.18, 6.397, 16.481], [0.429, 3.962, 16.453], [-5.549, 8.262, 16.494], [-3.926, 5.786, 16.425], [-1.774, 11.477, 16.451], [-3.334, 13.886, 16.526], [3.169, 4.499, 16.518], [0.691, 7.937, 17.298], [-3.652, 9.831, 17.292], [-7.979, 11.734, 17.316], [-1.468, 2.314, 17.31], [-1.518, 8.899, 17.295], [2.859, 7.03, 17.31], [-5.826, 10.8, 17.315], [0.687, 1.381, 17.322], [-3.928, 12.408, 18.103], [-6.106, 6.778, 18.13], [2.597, 3.003, 18.118], [-1.756, 4.898, 18.071], [-7.708, 9.171, 18.095], [-3.382, 7.301, 18.08], [5.332, 3.553, 18.099], [0.98, 5.43, 18.106], [-2.019, 10.794, 18.87], [-4.191, 5.155, 18.865], [-6.352, 12.691, 18.878], [0.157, 3.275, 18.869], [-5.28, 8.914, 18.892], [-0.957, 7.027, 18.894], [-9.622, 10.792, 18.902], [3.409, 5.153, 18.9], [-4.46, 11.038, 19.682], [-0.114, 9.156, 19.66], [2.068, 1.636, 19.675], [-2.286, 3.522, 19.678], [-2.844, 8.665, 19.681], [1.496, 6.786, 19.667], [-7.186, 10.551, 19.678], [-0.664, 1.141, 19.685], [-4.733, 7.034, 20.473], [-0.397, 5.149, 20.465], [-2.566, 12.67, 20.477], [3.958, 3.27, 20.474], [-2.572, 6.086, 20.484], [1.776, 4.208, 20.49], [-6.91, 7.97, 20.494], [-4.732, 13.612, 20.486], [-5.018, 9.608, 21.274], [-0.663, 7.716, 21.287], [-9.354, 11.483, 21.301], [3.675, 5.847, 21.272], [-2.286, 10.104, 21.272], [2.056, 8.233, 21.283], [-6.641, 11.978, 21.276], [-0.102, 2.571, 21.276], [-3.102, 7.984, 22.066], [1.242, 6.089, 22.056], [-7.452, 9.846, 22.063], [5.584, 4.21, 22.058], [0.148, 9.864, 22.059], [-2.016, 4.199, 22.073], [-4.202, 11.734, 22.079], [2.331, 2.336, 22.068], [-5.526, 8.205, 22.888], [-1.213, 6.341, 22.833], [-3.384, 13.872, 22.855], [3.153, 4.447, 22.879], [-3.912, 5.843, 22.829], [0.417, 3.975, 22.869], [-1.767, 11.505, 22.883], [-6.088, 13.38, 22.856], [0.696, 7.98, 23.64], [-1.476, 2.312, 23.646], [-3.661, 9.855, 23.657], [-8.009, 11.74, 23.652], [2.864, 7.019, 23.664], [0.702, 1.387, 23.657], [-1.459, 8.924, 23.672], [-5.836, 10.773, 23.671]]}}, {"contact_face": "(111)", "contact_strains_percent": [4.8, 4.8], "area_angstrom2": 114.5, "formula": "Cd48Cr98Se56Si33", "electron_barrier_eV": -0.11, "hole_barrier_eV": 1.52, "interface_energy_J_per_m2": 1.76, "rough_electron_barrier_at_the_opposite_face_eV": -0.31, "depth_of_the_deepest_atom_whose_bonding_differs_from_the_bulks_angstrom": 4.0, "k_mesh": [4, 4, 1], "largest_force_eV_per_angstrom": 0.109, "relaxation_settled": true, "thickest_mixed_layer_angstrom": 0.0, "contact_atoms": 131, "contact_atoms_over_3.6_angstrom_from_the_semiconductors": 95, "structure_from_the_learned_potential": {"lattice_angstrom": [[8.692, 7.528, 0.0], [-10.865, 3.764, 0.0], [-4.628, -0.229, 40.383]], "species": ["Si", "Si", "Si", "Cr", "Cr", "Cr", "Cr", "Cr", "Cr", "Cr", "Cr", "Cr", "Si", "Si", "Si", "Cr", "Cr", "Cr", "Cr", "Cr", "Cr", "Cr", "Cr", "Cr", "Si", "Si", "Si", "Cr", "Cr", "Cr", "Cr", "Cr", "Cr", "Cr", "Cr", "Se", "Se", "Se", "Se", "Se", "Se", "Se", "Se", "Cd", "Cd", "Cd", "Cd", "Cd", "Cd", "Cd", "Se", "Se", "Se", "Se", "Se", "Se", "Se", "Cd", "Cd", "Cd", "Cd", "Cd", "Cd", "Cd", "Se", "Se", "Se", "Se", "Se", "Se", "Se", "Cd", "Cd", "Cd", "Cd", "Cd", "Cd", "Cd", "Se", "Se", "Se", "Se", "Se", "Se", "Se", "Cd", "Cd", "Cd", "Cd", "Cd", "Cd", "Cd", "Se", "Se", "Se", "Se", "Se", "Se", "Se", "Cd", "Cd", "Cd", "Cd", "Cd", "Cd", "Cd", "Se", "Se", "Se", "Se", "Se", "Se", "Se", "Cd", "Cd", "Cd", "Cd", "Cd", "Cd", "Cd", "Se", "Se", "Se", "Se", "Se", "Se", "Se", "Cd", "Cd", "Cd", "Cd", "Cd", "Cd", "Se", "Se", "Se", "Se", "Se", "Se", "Si", "Si", "Si", "Cr", "Cr", "Cr", "Cr", "Cr", "Cr", "Cr", "Cr", "Cr", "Si", "Si", "Si", "Cr", "Cr", "Cr", "Cr", "Cr", "Cr", "Cr", "Cr", "Cr", "Si", "Si", "Si", "Cr", "Cr", "Cr", "Cr", "Cr", "Cr", "Cr", "Cr", "Cr", "Si", "Si", "Si", "Cr", "Cr", "Cr", "Cr", "Cr", "Cr", "Cr", "Cr", "Cr", "Si", "Si", "Si", "Cr", "Cr", "Cr", "Cr", "Cr", "Cr", "Cr", "Cr", "Cr", "Si", "Si", "Si", "Cr", "Cr", "Cr", "Cr", "Cr", "Cr", "Cr", "Cr", "Cr", "Si", "Si", "Si", "Cr", "Cr", "Cr", "Cr", "Cr", "Cr", "Cr", "Cr", "Cr", "Si", "Si", "Si", "Cr", "Cr", "Cr", "Cr", "Cr", "Cr", "Cr", "Cr", "Cr"], "cartesian_positions_angstrom": [[-4.086, 10.263, -16.394], [-6.221, 3.986, -16.383], [0.273, 5.232, -16.382], [0.089, 10.586, -15.829], [-2.088, 8.676, -15.81], [0.664, 7.756, -15.814], [-4.234, 2.403, -15.8], [-1.544, 1.482, -15.786], [4.429, 5.577, -15.79], [2.244, 3.675, -15.783], [-5.866, 6.506, -15.761], [-2.034, 4.258, -15.739], [3.172, 7.737, -15.174], [-3.363, 6.509, -15.169], [-9.839, 5.287, -15.127], [-2.431, 10.657, -14.57], [-0.914, 6.487, -14.54], [1.999, 9.888, -14.528], [1.886, 5.696, -14.55], [-7.414, 5.06, -14.516], [-4.519, 8.662, -14.522], [5.626, 7.722, -14.487], [-4.584, 4.395, -14.461], [-0.305, 3.614, -14.475], [-0.429, 9.016, -14.064], [-7.018, 7.761, -14.03], [-2.668, 2.728, -13.892], [-0.674, 1.232, -13.46], [3.72, 9.284, -13.392], [-2.297, 5.275, -13.377], [-0.109, 11.435, -13.347], [-2.699, 8.062, -13.305], [1.511, 7.514, -13.284], [4.184, 6.452, -13.308], [-4.954, 6.268, -13.298], [0.25, 5.303, -12.686], [-4.017, 10.26, -12.662], [-6.233, 3.978, -12.59], [-0.481, 8.89, -11.768], [-6.624, 7.949, -11.785], [-10.015, 5.26, -11.621], [3.244, 7.808, -11.556], [-3.283, 6.497, -11.531], [-2.022, 11.378, -9.444], [-4.407, 7.614, -9.227], [-2.1, 3.762, -8.811], [-0.193, 7.49, -9.357], [2.138, 3.57, -10.094], [4.263, 7.436, -9.052], [-6.561, 3.71, -8.866], [-8.624, 5.171, -8.389], [4.197, 4.907, -8.433], [-4.347, 5.014, -8.413], [-2.237, 8.91, -8.446], [-2.173, 1.177, -8.493], [0.173, 4.981, -8.615], [2.017, 8.715, -8.371], [-8.692, 5.018, -5.757], [4.346, 5.018, -5.757], [-4.346, 5.018, -5.757], [-2.173, 8.782, -5.757], [-2.173, 1.255, -5.757], [0.0, 5.018, -5.757], [2.173, 8.782, -5.757], [-6.519, 3.764, -4.877], [-4.346, 7.528, -4.877], [-2.173, 3.764, -4.877], [0.0, 7.528, -4.877], [0.0, 0.0, -4.877], [2.173, 3.764, -4.877], [4.346, 7.528, -4.877], [-6.519, 3.764, -2.212], [-4.346, 7.528, -2.212], [-2.173, 3.764, -2.212], [0.0, 7.528, -2.212], [0.0, 0.0, -2.212], [2.173, 3.764, -2.212], [4.346, 7.528, -2.212], [-8.692, 5.018, -1.332], [4.346, 5.018, -1.332], [-4.346, 5.018, -1.332], [-2.173, 8.782, -1.332], [-2.173, 1.255, -1.332], [0.0, 5.018, -1.332], [2.173, 8.782, -1.332], [-8.692, 5.018, 1.332], [4.346, 5.018, 1.332], [-4.346, 5.018, 1.332], [-2.173, 8.782, 1.332], [-2.173, 1.255, 1.332], [0.0, 5.018, 1.332], [2.173, 8.782, 1.332], [-6.519, 3.764, 2.212], [-4.346, 7.528, 2.212], [-2.173, 3.764, 2.212], [0.0, 7.528, 2.212], [0.0, 0.0, 2.212], [2.173, 3.764, 2.212], [4.346, 7.528, 2.212], [-6.519, 3.764, 4.877], [-4.346, 7.528, 4.877], [-2.173, 3.764, 4.877], [0.0, 7.528, 4.877], [0.0, 0.0, 4.877], [2.173, 3.764, 4.877], [4.346, 7.528, 4.877], [-8.692, 5.018, 5.757], [4.346, 5.018, 5.757], [-4.346, 5.018, 5.757], [-2.173, 8.782, 5.757], [-2.173, 1.255, 5.757], [0.0, 5.018, 5.757], [2.173, 8.782, 5.757], [-8.818, 4.932, 8.37], [4.427, 4.982, 8.416], [-4.348, 5.012, 8.411], [-2.186, 8.928, 8.371], [-2.04, 1.185, 8.37], [-0.073, 4.96, 8.417], [2.156, 8.863, 8.417], [-0.001, -0.004, 9.435], [2.185, 3.75, 9.208], [4.347, 7.542, 9.209], [-0.022, 7.517, 9.214], [-2.239, 3.672, 9.38], [-6.567, 3.857, 9.375], [-4.241, 7.511, 9.375], [2.424, 3.558, 11.759], [4.389, 7.825, 11.762], [-0.296, 7.389, 11.769], [-7.011, 4.534, 11.904], [-3.437, 7.55, 11.906], [-2.608, 2.952, 11.911], [2.165, 6.262, 12.666], [-4.354, 5.01, 12.789], [-0.01, -0.01, 12.815], [5.64, 5.525, 12.986], [1.069, 9.647, 12.99], [-0.208, 3.62, 12.994], [-1.572, 7.492, 14.007], [-3.601, 1.354, 14.004], [-7.902, 6.18, 14.005], [0.542, 5.924, 14.532], [2.676, 7.837, 14.539], [3.269, 5.028, 14.538], [7.096, 7.137, 14.578], [-1.061, 10.104, 14.58], [0.448, 1.557, 14.583], [-5.953, 4.714, 14.672], [-3.302, 3.772, 14.675], [-3.812, 6.54, 14.679], [-5.051, 8.745, 15.273], [-7.247, 2.545, 15.274], [-0.782, 3.745, 15.274], [0.178, 7.682, 15.766], [1.929, 3.836, 15.764], [4.384, 7.274, 15.767], [-2.478, 8.856, 15.792], [-1.967, 1.461, 15.794], [-4.661, 2.59, 15.794], [-8.624, 4.714, 15.794], [-6.301, 6.484, 15.797], [-2.11, 5.954, 15.798], [2.162, 6.262, 16.402], [-0.011, -0.01, 16.457], [-4.358, 5.007, 16.532], [6.343, 6.578, 17.052], [0.342, 2.483, 17.053], [2.492, 8.75, 17.054], [-0.202, 9.729, 17.054], [-0.16, 5.305, 17.055], [4.151, 4.731, 17.057], [-6.712, 4.079, 17.097], [-3.984, 7.511, 17.096], [-2.377, 3.434, 17.098], [-1.451, 7.518, 17.667], [2.885, 2.508, 17.667], [-3.638, 1.242, 17.668], [-9.232, 4.066, 18.32], [3.799, 6.578, 18.291], [-2.699, 5.319, 18.338], [-1.1, 1.259, 18.32], [1.074, 7.524, 18.29], [-5.452, 6.288, 18.34], [-2.738, 9.704, 18.321], [1.613, 4.688, 18.291], [-4.919, 3.418, 18.339], [-0.721, 3.752, 18.951], [-7.258, 2.489, 18.95], [5.78, 5.02, 18.948], [6.146, 7.514, 19.576], [-0.369, 6.248, 19.573], [-6.893, 5.005, 19.582], [-0.913, 9.088, 19.575], [3.437, 4.074, 19.574], [-3.082, 2.806, 19.586], [1.255, 2.189, 19.578], [3.421, 8.461, 19.576], [-3.088, 7.208, 19.58], [-0.009, -0.003, 20.206], [2.162, 6.264, 20.19], [-4.353, 5.006, 20.214], [0.903, 4.07, 20.837], [-5.617, 2.808, 20.838], [-3.439, 9.091, 20.83], [-1.816, 5.008, 20.838], [-8.342, 3.76, 20.837], [4.691, 6.272, 20.83], [-1.285, 2.181, 20.838], [0.892, 8.451, 20.835], [-5.63, 7.199, 20.83], [-1.453, 7.516, 21.461], [2.891, 2.502, 21.468], [-3.629, 1.242, 21.472], [-3.257, 3.749, 22.11], [-1.084, 10.025, 22.087], [3.255, 5.01, 22.089], [0.547, 1.558, 22.108], [2.699, 7.836, 22.084], [-3.814, 6.583, 22.094], [0.532, 5.941, 22.088], [-5.987, 4.689, 22.1], [7.053, 7.201, 22.095], [-0.734, 3.748, 22.736], [-7.249, 2.513, 22.719], [5.783, 5.009, 22.707], [0.182, 7.847, 23.351], [-6.335, 6.576, 23.355], [-1.989, 1.559, 23.369], [-2.548, 8.78, 23.347], [1.785, 3.762, 23.359], [-4.725, 2.5, 23.36], [-2.008, 5.94, 23.35], [-8.544, 4.692, 23.351], [4.515, 7.203, 23.366]]}, "structure_relaxed_in_r2scan": {"lattice_angstrom": [[8.692, 7.528, 0.0], [-10.865, 3.764, 0.0], [-4.623, -0.24, 40.326]], "species": ["Si", "Si", "Si", "Cr", "Cr", "Cr", "Cr", "Cr", "Cr", "Cr", "Cr", "Cr", "Si", "Si", "Si", "Cr", "Cr", "Cr", "Cr", "Cr", "Cr", "Cr", "Cr", "Cr", "Si", "Si", "Si", "Cr", "Cr", "Cr", "Cr", "Cr", "Cr", "Cr", "Cr", "Se", "Se", "Se", "Se", "Se", "Se", "Se", "Se", "Cd", "Cd", "Cd", "Cd", "Cd", "Cd", "Cd", "Se", "Se", "Se", "Se", "Se", "Se", "Se", "Cd", "Cd", "Cd", "Cd", "Cd", "Cd", "Cd", "Se", "Se", "Se", "Se", "Se", "Se", "Se", "Cd", "Cd", "Cd", "Cd", "Cd", "Cd", "Cd", "Se", "Se", "Se", "Se", "Se", "Se", "Se", "Cd", "Cd", "Cd", "Cd", "Cd", "Cd", "Cd", "Se", "Se", "Se", "Se", "Se", "Se", "Se", "Cd", "Cd", "Cd", "Cd", "Cd", "Cd", "Cd", "Se", "Se", "Se", "Se", "Se", "Se", "Se", "Cd", "Cd", "Cd", "Cd", "Cd", "Cd", "Cd", "Se", "Se", "Se", "Se", "Se", "Se", "Se", "Cd", "Cd", "Cd", "Cd", "Cd", "Cd", "Se", "Se", "Se", "Se", "Se", "Se", "Si", "Si", "Si", "Cr", "Cr", "Cr", "Cr", "Cr", "Cr", "Cr", "Cr", "Cr", "Si", "Si", "Si", "Cr", "Cr", "Cr", "Cr", "Cr", "Cr", "Cr", "Cr", "Cr", "Si", "Si", "Si", "Cr", "Cr", "Cr", "Cr", "Cr", "Cr", "Cr", "Cr", "Cr", "Si", "Si", "Si", "Cr", "Cr", "Cr", "Cr", "Cr", "Cr", "Cr", "Cr", "Cr", "Si", "Si", "Si", "Cr", "Cr", "Cr", "Cr", "Cr", "Cr", "Cr", "Cr", "Cr", "Si", "Si", "Si", "Cr", "Cr", "Cr", "Cr", "Cr", "Cr", "Cr", "Cr", "Cr", "Si", "Si", "Si", "Cr", "Cr", "Cr", "Cr", "Cr", "Cr", "Cr", "Cr", "Cr", "Si", "Si", "Si", "Cr", "Cr", "Cr", "Cr", "Cr", "Cr", "Cr", "Cr", "Cr"], "cartesian_positions_angstrom": [[-4.092, 10.282, -16.376], [-6.234, 3.993, -16.368], [0.26, 5.238, -16.371], [0.055, 10.595, -15.787], [-2.089, 8.675, -15.785], [0.652, 7.786, -15.795], [-4.221, 2.408, -15.793], [-1.546, 1.518, -15.773], [4.418, 5.573, -15.782], [2.237, 3.663, -15.772], [-5.868, 6.546, -15.745], [-2.041, 4.258, -15.734], [3.166, 7.747, -15.144], [-3.354, 6.497, -15.144], [-9.86, 5.316, -15.1], [-2.474, 10.696, -14.54], [-0.911, 6.487, -14.522], [2.021, 9.903, -14.51], [1.856, 5.705, -14.537], [-7.447, 5.058, -14.493], [-4.478, 8.675, -14.49], [5.614, 7.703, -14.481], [-4.608, 4.398, -14.46], [-0.313, 3.662, -14.469], [-0.432, 9.017, -14.014], [-7.033, 7.775, -14.007], [-2.664, 2.745, -13.867], [-0.691, 1.187, -13.449], [3.698, 9.323, -13.37], [-2.244, 5.277, -13.345], [-0.051, 11.473, -13.34], [-2.712, 8.028, -13.266], [1.493, 7.474, -13.263], [4.203, 6.457, -13.297], [-4.938, 6.239, -13.291], [0.235, 5.315, -12.647], [-4.077, 10.253, -12.609], [-6.222, 3.971, -12.548], [-0.579, 8.919, -11.68], [-6.645, 7.935, -11.733], [-10.01, 5.288, -11.63], [3.235, 7.805, -11.566], [-3.306, 6.456, -11.518], [-1.974, 11.297, -9.526], [-4.441, 7.619, -9.24], [-2.116, 3.749, -8.89], [-0.18, 7.454, -9.406], [2.124, 3.55, -10.088], [4.308, 7.462, -9.059], [-6.561, 3.69, -8.876], [-8.628, 5.138, -8.379], [4.193, 4.936, -8.395], [-4.352, 5.009, -8.407], [-2.242, 8.872, -8.421], [-2.121, 1.173, -8.486], [0.157, 4.962, -8.588], [2.027, 8.694, -8.369], [-8.692, 5.018, -5.757], [4.346, 5.018, -5.757], [-4.346, 5.018, -5.757], [-2.173, 8.782, -5.757], [-2.173, 1.255, -5.757], [0.0, 5.018, -5.757], [2.173, 8.782, -5.757], [-6.519, 3.764, -4.877], [-4.346, 7.528, -4.877], [-2.173, 3.764, -4.877], [0.0, 7.528, -4.877], [0.0, 0.0, -4.877], [2.173, 3.764, -4.877], [4.346, 7.528, -4.877], [-6.519, 3.764, -2.212], [-4.346, 7.528, -2.212], [-2.173, 3.764, -2.212], [0.0, 7.528, -2.212], [0.0, 0.0, -2.212], [2.173, 3.764, -2.212], [4.346, 7.528, -2.212], [-8.692, 5.018, -1.332], [4.346, 5.018, -1.332], [-4.346, 5.018, -1.332], [-2.173, 8.782, -1.332], [-2.173, 1.255, -1.332], [0.0, 5.018, -1.332], [2.173, 8.782, -1.332], [-8.692, 5.018, 1.332], [4.346, 5.018, 1.332], [-4.346, 5.018, 1.332], [-2.173, 8.782, 1.332], [-2.173, 1.255, 1.332], [0.0, 5.018, 1.332], [2.173, 8.782, 1.332], [-6.519, 3.764, 2.212], [-4.346, 7.528, 2.212], [-2.173, 3.764, 2.212], [0.0, 7.528, 2.212], [0.0, 0.0, 2.212], [2.173, 3.764, 2.212], [4.346, 7.528, 2.212], [-6.519, 3.764, 4.877], [-4.346, 7.528, 4.877], [-2.173, 3.764, 4.877], [0.0, 7.528, 4.877], [0.0, 0.0, 4.877], [2.173, 3.764, 4.877], [4.346, 7.528, 4.877], [-8.692, 5.018, 5.757], [4.346, 5.018, 5.757], [-4.346, 5.018, 5.757], [-2.173, 8.782, 5.757], [-2.173, 1.255, 5.757], [0.0, 5.018, 5.757], [2.173, 8.782, 5.757], [-8.799, 4.943, 8.392], [4.427, 4.986, 8.442], [-4.349, 5.015, 8.432], [-2.185, 8.91, 8.393], [-2.057, 1.199, 8.393], [-0.071, 4.958, 8.443], [2.157, 8.867, 8.442], [-0.001, -0.001, 9.422], [2.188, 3.756, 9.233], [4.342, 7.542, 9.234], [-0.014, 7.514, 9.231], [-2.241, 3.68, 9.389], [-6.559, 3.857, 9.386], [-4.245, 7.509, 9.383], [2.376, 3.584, 11.812], [4.392, 7.778, 11.814], [-0.266, 7.445, 11.809], [-7.084, 4.607, 11.916], [-3.346, 7.568, 11.917], [-2.637, 2.86, 11.922], [2.159, 6.267, 12.748], [-4.358, 5.009, 12.835], [-0.008, -0.011, 12.833], [5.663, 5.465, 12.94], [1.106, 9.696, 12.944], [-0.266, 3.618, 12.945], [-1.569, 7.491, 14.007], [-3.597, 1.353, 14.007], [-7.901, 6.182, 14.008], [0.471, 5.97, 14.544], [2.755, 7.878, 14.537], [3.264, 4.948, 14.536], [7.088, 7.149, 14.575], [-1.063, 10.088, 14.576], [0.469, 1.557, 14.576], [-5.981, 4.72, 14.654], [-3.293, 3.749, 14.652], [-3.795, 6.562, 14.652], [-5.065, 8.78, 15.272], [-7.268, 2.509, 15.276], [-0.739, 3.73, 15.272], [0.158, 7.678, 15.786], [1.945, 3.82, 15.79], [4.391, 7.29, 15.788], [-2.477, 8.83, 15.785], [-1.984, 1.469, 15.785], [-4.65, 2.589, 15.792], [-8.607, 4.724, 15.789], [-6.302, 6.482, 15.792], [-2.113, 5.957, 15.791], [2.164, 6.264, 16.356], [-0.01, -0.011, 16.436], [-4.357, 5.011, 16.478], [6.359, 6.582, 17.048], [0.346, 2.474, 17.053], [2.487, 8.751, 17.05], [-0.21, 9.737, 17.054], [-0.151, 5.294, 17.044], [4.156, 4.741, 17.052], [-6.686, 4.064, 17.074], [-4.006, 7.508, 17.076], [-2.372, 3.459, 17.078], [-1.469, 7.515, 17.66], [2.896, 2.492, 17.666], [-3.626, 1.256, 17.664], [-9.236, 4.054, 18.299], [3.797, 6.576, 18.266], [-2.708, 5.324, 18.309], [-1.087, 1.256, 18.3], [1.079, 7.518, 18.266], [-5.452, 6.277, 18.311], [-2.745, 9.715, 18.302], [1.614, 4.694, 18.267], [-4.914, 3.423, 18.308], [-0.723, 3.755, 18.938], [-7.26, 2.492, 18.937], [5.778, 5.018, 18.94], [6.144, 7.512, 19.554], [-0.378, 6.252, 19.549], [-6.898, 4.999, 19.559], [-0.906, 9.085, 19.552], [3.442, 4.07, 19.556], [-3.063, 2.813, 19.566], [1.255, 2.197, 19.561], [3.425, 8.471, 19.552], [-3.096, 7.218, 19.559], [-0.008, -0.001, 20.186], [2.159, 6.259, 20.159], [-4.353, 5.005, 20.18], [0.906, 4.065, 20.818], [-5.615, 2.809, 20.807], [-3.436, 9.093, 20.805], [-1.821, 5.015, 20.814], [-8.346, 3.761, 20.81], [4.682, 6.277, 20.809], [-1.29, 2.179, 20.806], [0.889, 8.444, 20.806], [-5.628, 7.196, 20.807], [-1.456, 7.513, 21.44], [2.893, 2.504, 21.447], [-3.631, 1.245, 21.444], [-3.255, 3.757, 22.066], [-1.077, 10.024, 22.053], [3.268, 5.021, 22.062], [0.549, 1.565, 22.085], [2.699, 7.837, 22.047], [-3.825, 6.592, 22.061], [0.537, 5.934, 22.059], [-5.99, 4.68, 22.065], [7.048, 7.195, 22.064], [-0.745, 3.745, 22.689], [-7.25, 2.504, 22.67], [5.782, 5.016, 22.667], [0.186, 7.842, 23.321], [-6.341, 6.582, 23.329], [-1.994, 1.552, 23.334], [-2.549, 8.783, 23.324], [1.772, 3.76, 23.332], [-4.735, 2.495, 23.316], [-1.997, 5.942, 23.321], [-8.549, 4.688, 23.321], [4.515, 7.212, 23.338]]}}], "notes_on_the_results": {"notes": ["in cells 1 and 2 the two interfaces together are rich in the semiconductor's anions, as the search could choose among a face's endings and add atoms; a real contact with fewer to draw on could have another barrier", "at electron barriers under 0.16 eV the Fermi level is inside r²SCAN's own conduction band, whose electrons may hold the barrier up", "the search could add or remove atoms at the chemical potentials given, as if from a reservoir, and the interface energy includes what that gained; had the two crystals been their only source, with pure elements left over, the same cells would give 2.24 J/m², or less if those elements reacted in turn", "the calculated gap is 0.2 to 0.4 eV narrower than the measured one"]}, "run_times": ["structure search with the learned potential PET-MAD, 2 runs (235 to 246 atoms): 1,421 to 1,547 s each on 16 vCPUs (AMD EPYC).", "r²SCAN relaxation in our DFT code, 2 runs (235 to 246 atoms): 599 to 2,140 s each on 60 vCPUs (AMD EPYC).", "r²SCAN single point in our DFT code (246 atoms): 1,214 s on 60 vCPUs (AMD EPYC).", "r²SCAN single point in our DFT code (235 atoms): 391 s on 60 vCPUs (AMD EPYC)."]}